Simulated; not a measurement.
{"film": "fluorosilicate glass (SiOF) with 7% F", "gas": "Ar", "method": "Plane-wave PAW DFT in VASP 6.6.1, at Γ, in fixed periodic cells with one neutral molecule or atom of the gas. The learned potential PET-MAD-S 1.6, with D3, proposed the sites and paths, and chose the optimiser's steps. Any structure here was then relaxed on r²SCAN+rVV10's own forces, with a cutoff of 400 eV and VASP's standard PAW datasets for most non-metals. Those settings also gave the vibrations, and leave multiple bonds such as N₂'s about 1% too long. Energies are single points at those structures, with more accurate datasets and a cutoff of 600 eV, in r²SCAN+rVV10, rev-vdW-DF2, PBE0-D3(BJ) and r²SCAN. The last lacks long-range dispersion, and any of them may prefer another site or path than the first's. Spin is assumed to be absent. Energies have no zero-point or thermal term, unless they say so.", "cells": "The film is modelled by 5 periodic cells, with no surface, which were chosen from 12 for a low energy and a wide gap. Each was built from chosen groups, with no dangling bond, by Wooten, Winer and Weaire's bond switching on our own rough springs, at a chosen 2.1 g/cm³, so its chemistry is assumed, and a deposited film has more defects. The learned potential PET-MAD-S 1.6 then relaxed each, with or without a brief anneal, and kept whichever of 50 or more local disturbances lowered it, and r²SCAN+rVV10 relaxed it to zero stress. This case tried 5 of them, with their atoms relaxed again in VASP.", "check_against_measurements": "This case has no verdict of its own. r²SCAN+rVV10's medians, with zero-point energy, were compared with measurements by marks that were set beforehand. Plain, melt-quenched amorphous SiO₂ passes, against silica glass. For He, Ne, H₂, O₂, Ar and N₂ the barriers to diffusion are off by 0.11 eV (14%) on average, and the permeabilities, at 200 to 1,000 °C, by a factor of 5. With Kr too, the permeabilities' activation energies are off by 0.16 eV (19%). Ar's barriers are too high, and O₂'s and N₂'s too low. SiO₂ of ordinary density that was built by bond switching is too open: its permeabilities are about 30 times too high, and their activation energies just miss their mark of 25%. A looser set of four barriers to diffusion, whose real films may differ from these cells, is off by 44%, and misses its mark of 35%. He's in amorphous ZrSiO₄ is within 1%, and water's is too low by under 10% in SiO₂ and by about a quarter in porous SiCOH, but H₂'s in hydrogenated carbon is six times too high. Against membranes that probably have pores or defects, with no mark, the activation energies of He and H₂ in SiC:H are six to eight times too high, and in the most methylated SiCOH, He's is about 20% too high and CO₂'s a third of the measured one. So a deposited film may pass a gas far more easily than these cells do.", "known_errors": "These are of the barrier to permeation in r²SCAN+rVV10, with percentages of the values' mean size. A case's cells scatter by 0.42 eV (37%) on average, as a standard deviation, so a median of five is itself rough. In cells of 22 films, nearly all of light elements, eight k-points or single points in a second code (our DFT code) each moved it by under 0.01 eV (under 1%) on average. Relaxing at the final settings moved it by 0.02 eV (1%), mostly through one cell that fell by a fifth. In the learned potential, eight copies of the cell with one molecule lowered it by 0.04 eV (3%) on average, and by up to 0.12 eV, in the 20 that converged. A harder search from another seed gave the same value, to 0.03 eV, in 24 of 28 cells, a lower one in two, a higher one in one, and no path in one. ", "film_alone": {"atoms_in_a_cell": {"Si": 36, "F": 8, "O": 68}, "density_g_per_cm3": 2.19, "median_gap_at_Γ_eV": {"r²SCAN+rVV10": 6.45, "rev-vdW-DF2": 5.65, "PBE0-D3(BJ)": 8.45, "r²SCAN": 6.57}}, "definitions": "A cell's path is the lowest that was found on which the gas can go on without end, in any one direction, through the periodic film. A window is a narrow place between two voids, and a top is a maximum of the energy along a path. The barrier to permeation is the highest top's energy minus the free gas's, and is negative where the whole path lies below that. The barrier to diffusion is that top's energy minus the cell's lowest site's, for a gas that has come to equilibrium among the sites. The gas has to stay whole, with no new covalent bond, though it may bind to a metal's ion, and H₂O, NH₃, HF and H₂ to any cation. Nothing here includes pinholes, cracks, grain boundaries, pores wider than a cell or transport after a reaction, any of which can carry far more in a real film. The potential searched the windows, dropping any hop in which the gas reacts, and it alone shows that a path joins up. DFT converged those of its tops that could be the highest, and their rivals, and then relaxed to both sides of the highest. A ring is a loop of the film's bonds at that top. The gas is followed in straight lines from the top to the minima on both sides, and may cross the smallest ring well before or after the top, which counts only if that ring is still whole. A larger ring is also named if one was found around the gas at the top. A top's lowest vibration is taken for the one along the path, and is left out. The gas's vibrations are harmonic, with the film held. One whose force constant is negative or under 0.05 eV/Å² is listed as soft, and is raised to that wherever it's used. The film's strain energy is that of its atoms as they stand, with the gas taken away, minus the relaxed film's. Two of the film's atoms count as bonded up to 0.33 Å beyond their covalent radii's sum, but not a metal to a metal, Si or Ge, nor two cations that only share an edge. A bond is listed as broken or made only if their distance also changes by more than 0.5 Å.", "cells_with_a_value": 5, "median_barrier_to_permeation_eV": {"r²SCAN+rVV10": 0.64, "rev-vdW-DF2": 0.74, "PBE0-D3(BJ)": 0.76, "r²SCAN": 0.88}, "methods_with_dispersion_agree_on_that": {"on_the_sign": true, "spread_eV": 0.12, "as_a_percent_of_r²SCAN+rVV10's": 19}, "median_barrier_to_diffusion_eV": {"r²SCAN+rVV10": 0.9, "rev-vdW-DF2": 0.96, "PBE0-D3(BJ)": 0.97, "r²SCAN": 0.93}, "r²SCAN+rVV10's_medians_with_the_gas's_zero-point_energy_eV": {"permeation": 0.66, "diffusion": 0.91}, "rough_permeability": {"about": "By transition-state theory at each cell's highest top alone: (kT/h) × (q_top/q_gas) × exp(−E/kT) × L²/(3V) ÷ RT. E is the barrier to permeation with no zero-point energy, L the path's repeat and V the cell's volume. q_top is the partition function of the gas's vibrations there, less the lowest, and q_gas the free ideal gas's in a unit volume, both from the bottoms of their wells. Every method takes r²SCAN+rVV10's vibrations. For a dilute gas, the flux through a film is this times the difference in pressure, divided by the thickness. It leaves out other paths and tops, tunnelling, the film's own motion and any change in the film on heating. It's therefore uncertain by a power of ten at best, and by many where the barrier is high, the film is cold or the cells differ. At 25 °C the median cell's lowest site would be half full at about 1e5 Pa, above which the gas isn't dilute and this may not hold.", "median_log10_of_mol_per_m_s_Pa": {"25 °C": {"r²SCAN+rVV10": -25.2, "rev-vdW-DF2": -26.8, "PBE0-D3(BJ)": -27.2, "r²SCAN": -29.1}, "200 °C": {"r²SCAN+rVV10": -21.0, "rev-vdW-DF2": -22.1, "PBE0-D3(BJ)": -22.3, "r²SCAN": -23.5}, "400 °C": {"r²SCAN+rVV10": -18.9, "rev-vdW-DF2": -19.6, "PBE0-D3(BJ)": -19.8, "r²SCAN": -20.7}, "900 °C": {"r²SCAN+rVV10": -16.7, "rev-vdW-DF2": -17.2, "PBE0-D3(BJ)": -17.3, "r²SCAN": -17.7}}, "r²SCAN+rVV10's_in_each_cell": {"25 °C": [-28.0, -25.2, -30.3, -21.9, -18.7], "200 °C": [-22.9, -21.0, -24.3, -18.9, -16.9], "400 °C": [-20.3, -18.9, -21.3, -17.4, -15.9], "900 °C": [-17.6, -16.7, -18.2, -15.9, -14.9]}}, "by_cell": {"cell 1": {"search": "The potential tried 71 windows and relaxed 9 hops among 15 sites, in 8,865 force calls. The path repeats after 11.6 Å. DFT was run at 1 of its 3 tops, and at 0 of rival paths.", "highest_top": {"energy_above_the_free_gas_eV": {"r²SCAN+rVV10": 0.8, "rev-vdW-DF2": 0.85, "PBE0-D3(BJ)": 0.91, "r²SCAN": 1.02}, "r²SCAN+rVV10": {"it_is": "a converged saddle", "zero-point_energy_above_the_free_gas's_eV": 0.02, "gas's_wavenumbers_per_cm": [160, 220], "nearest_contacts_Å": "Ar···O 2.72, Ar···O 2.81, Ar···O 2.83, Ar···O 2.90, Ar···O 2.90, Ar···O 2.97", "gas's_Bader_charge": 0.0, "from_its_centre_to_the_untouched_film's_nearest_atom_Å": 2.01, "film's_largest_move_Å": "O 0.72", "film's_strain_energy_eV": 0.44, "film's_bonds_changed": "none", "film's_atoms_within_4_Å_of_that_centre": "O -0.18 1.28 2.40; O 1.63 -2.03 -1.05; O 0.10 -0.59 -2.77; O -1.55 1.44 -1.98; O 1.15 -1.04 2.44; O -1.28 2.65 0.34; Si 0.46 -2.06 -2.17; Si -0.01 -0.16 3.12; O -0.88 -2.62 -1.51; Si -1.19 0.33 -3.09; Si -1.03 2.54 1.92; O -1.57 -2.81 1.06; O -1.40 -0.98 2.98; Si -2.23 2.49 -0.96; Si -2.40 -1.95 2.16; Si -1.65 -3.49 -0.41; O -3.52 -1.11 1.34; F 2.75 0.96 -2.68; Si 2.45 -3.11 -0.17"}}, "barrier_to_diffusion_eV": {"r²SCAN+rVV10": 1.08, "rev-vdW-DF2": 1.11, "PBE0-D3(BJ)": 1.15, "r²SCAN": 1.1}, "the_step_across_that_top_in_r²SCAN+rVV10": {"gas's_move_Å": 5.3, "film's_largest_move_Å": 0.4, "smallest_ring_found_that_the_gas_passes_through": "Si₇O₇", "top_above_the_minima_on_its_two_sides,_at_the_relaxations'_settings_eV": [0.38, 1.07]}}, "cell 2": {"search": "The potential tried 71 windows and relaxed 5 hops among 12 sites, in 6,873 force calls. The path repeats after 11.8 Å. DFT was run at 1 of its 3 tops, and at 0 of rival paths.", "highest_top": {"energy_above_the_free_gas_eV": {"r²SCAN+rVV10": 0.64, "rev-vdW-DF2": 0.74, "PBE0-D3(BJ)": 0.76, "r²SCAN": 0.88}, "r²SCAN+rVV10": {"it_is": "a converged saddle", "zero-point_energy_above_the_free_gas's_eV": 0.02, "gas's_wavenumbers_per_cm": [110, 210], "nearest_contacts_Å": "Ar···O 2.78, Ar···O 2.84, Ar···O 2.87, Ar···F 2.87, Ar···O 2.90, Ar···Si 3.02", "gas's_Bader_charge": 0.0, "from_its_centre_to_the_untouched_film's_nearest_atom_Å": 2.1, "film's_largest_move_Å": "O 0.81", "film's_strain_energy_eV": 0.45, "film's_bonds_changed": "none", "film's_atoms_within_4_Å_of_that_centre": "O 1.29 -1.62 -1.86; O -2.09 1.18 1.51; O -1.39 2.41 -0.71; F 2.61 -1.16 0.31; O -0.69 -0.68 2.73; Si 2.59 -0.91 -1.26; O 2.61 0.66 -1.58; Si -2.17 -0.15 2.39; Si -2.62 1.94 0.20; Si 0.28 -1.70 -3.11; O -2.96 -1.32 1.59; O -3.52 0.92 -0.70; O -1.14 -2.33 -2.66; O 0.01 -0.25 -3.75; O 2.25 1.26 2.79; Si -0.77 3.25 -1.92; O -0.44 2.27 -3.16; O 3.33 2.06 0.48; O -2.45 0.53 -3.11"}}, "barrier_to_diffusion_eV": {"r²SCAN+rVV10": 0.9, "rev-vdW-DF2": 0.96, "PBE0-D3(BJ)": 0.97, "r²SCAN": 0.93}, "the_step_across_that_top_in_r²SCAN+rVV10": {"gas's_move_Å": 8.4, "film's_largest_move_Å": 0.1, "smallest_ring_found_that_the_gas_passes_through": "Si₉O₉", "larger_ring_found_around_the_gas_at_the_top": "Si₁₁O₁₁", "top_above_the_minima_on_its_two_sides,_at_the_relaxations'_settings_eV": [0.93, 0.82]}}, "cell 3": {"search": "The potential tried 72 windows and relaxed 23 hops among 18 sites, in 13,475 force calls. The path repeats after 11.6 Å. DFT was run at 2 of its 5 tops, and at 0 of rival paths.", "highest_top": {"energy_above_the_free_gas_eV": {"r²SCAN+rVV10": 0.94, "rev-vdW-DF2": 1.01, "PBE0-D3(BJ)": 1.07, "r²SCAN": 1.17}, "r²SCAN+rVV10": {"it_is": "a converged saddle", "zero-point_energy_above_the_free_gas's_eV": 0.02, "gas's_wavenumbers_per_cm": [150, 200], "nearest_contacts_Å": "Ar···F 2.62, Ar···F 2.67, Ar···O 2.84, Ar···O 2.88, Ar···O 2.97, Ar···O 2.99", "gas's_Bader_charge": 0.0, "from_its_centre_to_the_untouched_film's_nearest_atom_Å": 1.76, "film's_largest_move_Å": "F 1.15", "film's_strain_energy_eV": 0.64, "film's_bonds_changed": "none", "film's_atoms_within_4_Å_of_that_centre": "F -1.31 -0.49 2.21; F -0.85 0.88 -2.37; O 0.88 -1.77 -2.05; O 2.15 1.83 0.54; O -1.52 -2.37 -0.96; O 0.54 1.46 2.55; O 2.72 0.09 -1.40; Si 1.23 2.56 1.61; Si -0.66 0.60 3.16; Si 2.46 -1.41 -1.97; Si -0.39 -2.78 -2.03; O -3.26 -1.10 0.52; Si 3.32 1.03 -0.22; Si -2.24 1.60 -2.19; O -3.22 0.89 -1.12; O 0.13 3.47 0.86; Si -3.85 0.36 0.26; Si -3.01 -2.43 -0.36; O -3.44 1.37 1.44"}}, "barrier_to_diffusion_eV": {"r²SCAN+rVV10": 1.2, "rev-vdW-DF2": 1.23, "PBE0-D3(BJ)": 1.28, "r²SCAN": 1.24}, "the_step_across_that_top_in_r²SCAN+rVV10": {"gas's_move_Å": 3.9, "film's_largest_move_Å": 1.0, "smallest_ring_found_that_the_gas_passes_through": "Si₈O₈", "top_above_the_minima_on_its_two_sides,_at_the_relaxations'_settings_eV": [1.12, 0.07]}}, "cell 4": {"search": "The potential tried 71 windows and relaxed 7 hops among 18 sites, in 5,947 force calls. The path repeats after 11.8 Å. DFT was run at 2 of its 3 tops, and at 0 of rival paths.", "highest_top": {"energy_above_the_free_gas_eV": {"r²SCAN+rVV10": 0.45, "rev-vdW-DF2": 0.54, "PBE0-D3(BJ)": 0.55, "r²SCAN": 0.67}, "r²SCAN+rVV10": {"it_is": "a converged saddle", "zero-point_energy_above_the_free_gas's_eV": 0.02, "gas's_wavenumbers_per_cm": [100, 210], "nearest_contacts_Å": "Ar···O 2.76, Ar···O 2.78, Ar···O 2.89, Ar···O 3.01, Ar···O 3.11, Ar···Si 3.16", "gas's_Bader_charge": 0.0, "from_its_centre_to_the_untouched_film's_nearest_atom_Å": 2.44, "film's_largest_move_Å": "O 0.43", "film's_strain_energy_eV": 0.31, "film's_bonds_changed": "none", "film's_atoms_within_4_Å_of_that_centre": "O -0.03 0.34 2.74; O -0.05 -1.16 -2.53; O -0.28 2.54 1.35; O 1.69 -2.34 -0.87; O -0.97 1.34 -2.64; Si 0.40 -2.55 -1.83; Si -0.90 1.67 2.56; Si -1.19 -0.18 -3.13; O -0.80 -3.14 -0.96; O -0.04 3.31 -1.18; O -2.43 1.32 2.23; O 0.97 -2.07 2.84; O -2.87 -2.32 0.46; O -2.61 -0.73 -2.62; Si 0.80 -0.68 3.64; Si -0.45 3.76 0.31; Si -1.75 -3.47 0.28; Si -0.77 2.93 -2.57; O -0.90 -3.53 1.64"}}, "barrier_to_diffusion_eV": {"r²SCAN+rVV10": 0.71, "rev-vdW-DF2": 0.79, "PBE0-D3(BJ)": 0.78, "r²SCAN": 0.76}, "the_step_across_that_top_in_r²SCAN+rVV10": {"gas's_move_Å": 4.7, "film's_largest_move_Å": 0.3, "smallest_ring_found_that_the_gas_passes_through": "Si₈O₈", "top_above_the_minima_on_its_two_sides,_at_the_relaxations'_settings_eV": [0.21, 0.7]}}, "cell 5": {"search": "The potential tried 71 windows and relaxed 20 hops among 17 sites, in 9,378 force calls. The path repeats after 17.0 Å. DFT was run at 3 of its 7 tops, and at 0 of rival paths.", "highest_top": {"energy_above_the_free_gas_eV": {"r²SCAN+rVV10": 0.28, "rev-vdW-DF2": 0.42, "PBE0-D3(BJ)": 0.34, "r²SCAN": 0.48}, "r²SCAN+rVV10": {"it_is": "a converged saddle", "zero-point_energy_above_the_free_gas's_eV": 0.02, "gas's_wavenumbers_per_cm": [130, 180], "nearest_contacts_Å": "Ar···F 2.76, Ar···O 2.84, Ar···O 2.89, Ar···O 2.90, Ar···O 3.02, Ar···O 3.16", "gas's_Bader_charge": 0.0, "from_its_centre_to_the_untouched_film's_nearest_atom_Å": 2.44, "film's_largest_move_Å": "O 0.33", "film's_strain_energy_eV": 0.16, "film's_bonds_changed": "none", "film's_atoms_within_4_Å_of_that_centre": "F 2.12 -1.76 -0.05; O 1.90 1.51 -1.47; O -2.74 0.94 -0.10; O -2.07 -0.79 1.87; O 0.46 -1.24 2.71; O 0.74 -0.32 -3.05; Si -2.74 0.62 1.49; Si 1.01 1.26 -2.76; O -0.45 1.95 -2.55; Si -1.10 -1.67 2.82; O -1.95 1.81 2.25; Si 3.48 -1.30 -0.70; Si 3.33 1.67 -0.76; O 3.81 0.21 -0.25; F -3.11 -2.05 -0.93"}}, "barrier_to_diffusion_eV": {"r²SCAN+rVV10": 0.52, "rev-vdW-DF2": 0.65, "PBE0-D3(BJ)": 0.57, "r²SCAN": 0.56}, "the_step_across_that_top_in_r²SCAN+rVV10": {"gas's_move_Å": 5.3, "film's_largest_move_Å": 0.7, "smallest_ring_found_that_the_gas_passes_through": "Si₁₀O₁₀", "top_above_the_minima_on_its_two_sides,_at_the_relaxations'_settings_eV": [0.26, 0.24]}}}, "run_times": ["r²SCAN+rVV10 relaxation and vibrations of the free gas, in VASP (1 atoms): 98 s on 16 vCPUs (Intel Xeon).", "single points in r²SCAN+rVV10, then rev-vdW-DF2, then r²SCAN, then PBE0-D3(BJ), in VASP, 16 runs (1 to 113 atoms): 177 to 2,148 s each on 16 vCPUs (AMD EPYC, Intel Xeon).", "r²SCAN+rVV10 relaxation of the film alone, in VASP, 9 runs (112 atoms): 262 to 574 s each on 16 vCPUs (AMD EPYC).", "the search for sites and paths with the learned potential PET-MAD-S 1.6, 5 runs (113 atoms): 1,219 to 2,481 s each on 16 vCPUs (AMD EPYC).", "r²SCAN+rVV10 relaxation of the gas at a site, in VASP, 20 runs (113 atoms): 148 to 717 s each on 16 vCPUs (AMD EPYC, Intel Xeon).", "r²SCAN+rVV10 search for the saddle at a top, in VASP, 9 runs (113 atoms): 478 to 1,327 s each on 16 vCPUs (AMD EPYC, Intel Xeon).", "r²SCAN+rVV10 relaxations from both sides of the highest top, in VASP, 5 runs (113 atoms): 1,005 to 1,745 s each on 16 vCPUs (AMD EPYC, Intel Xeon).", "single points in r²SCAN+rVV10, in VASP, 10 runs (112 atoms): 221 to 589 s each on 16 vCPUs (AMD EPYC, Intel Xeon).", "r²SCAN+rVV10 vibrations of the gas in the held film, in VASP, 10 runs (113 atoms): 454 to 782 s each on 16 vCPUs (AMD EPYC, Intel Xeon)."]}